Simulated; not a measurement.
{"formula": "Sr2Pd3GaGe4", "space_group": "P-4m2", "property": "relaxed structure and formation energy", "method": {"name": "r²SCAN", "program": "dft", "known_error": "On alloys and other crystals with few anions or none in our tests, it missed measured formation enthalpies by 0.05 eV per atom and volumes by 1.5% on average. Its competing phases and elements may have used any of our builds. Put on one zero, their energies agreed within 0.13 meV per atom in nine of ten, but about one magnetic run in fifty ended in another state."}, "notes": ["A learned potential took the relaxation's first steps, and DFT finished it. No distortion of lower symmetry was looked for, except any that an order of spins or orbitals brings, so the crystal may be unstable against one.", "The hull is built from a list of measured and predicted phases of these elements, in the same method. Most of those were relaxed by a learned potential and then loosely by DFT, which in a few left the potential's cell as it was.", "In our tests the cohesive energies of 22 transition metals missed by 0.4 eV per atom on average, and a compound carries its elements' errors in proportion.", "The states at the Fermi level are averaged over about 0.1 eV.", "A label such as Pd1 counts that element's sites, in the structure's order.", "Our list of phases has no other structure of this formula, so none was compared."], "values": {"formation_energy_eV_per_atom": -0.648, "energy_above_hull_meV_per_atom": 32, "cohesive_energy_eV_per_atom": 4.07, "band_gap_eV": 0.0, "states_at_fermi_level_per_eV_per_atom": 0.41, "unenhanced_sommerfeld_coefficient_mJ_per_K2_per_mol_of_atoms": 0.97, "density_g_per_cm3": 7.11, "volume_Å3_per_atom": 19.95, "magnetic_order": "none", "dimensions_of_bonding": 3, "is_polar": false, "nearest_neighbours_Å": {"Pd–Ge": 2.52, "Ga–Ge": 2.61, "Sr–Ge": 3.3}, "neighbours": {"Sr": "8 Ge (4 at 3.30 and 4 at 3.40 Å), 6 Pd (4 at 3.33 and 2 at 3.45 Å) and 2 Ga at 3.45 Å", "Pd1": "4 Ge at 2.61 Å, 4 Ga at 3.07 Å and 4 Sr at 3.45 Å", "Pd2": "5 Ge (1 at 2.52 and 4 at 2.54 Å) and 4 Sr at 3.33 Å", "Ga": "4 Ge at 2.61 Å, 4 Pd at 3.07 Å and 4 Sr at 3.45 Å", "Ge1 and Ge2": "4 Pd at 2.54 Å, 4 Ge at 3.07 Å and 4 Sr at 3.40 Å", "Ge3": "3 Pd (1 at 2.52 and 2 at 2.61 Å), 2 Ga at 2.61 Å and 4 Sr at 3.30 Å"}, "lowest_mixture_of_other_formulas": [{"formula": "Sr2PdGe3", "space_group": "Fmmm", "share_of_atoms": 0.3, "formation_energy_eV_per_atom": -0.753, "structure_is_from": "Alexandria"}, {"formula": "SrPd2Ge2", "space_group": "I4/mmm", "share_of_atoms": 0.25, "formation_energy_eV_per_atom": -0.731, "structure_is_from": "the Materials Project"}, {"formula": "SrPdGe3", "space_group": "I4mm", "share_of_atoms": 0.25, "formation_energy_eV_per_atom": -0.561, "structure_is_from": "the Materials Project"}, {"formula": "PdGa", "space_group": "P2_13", "share_of_atoms": 0.2, "formation_energy_eV_per_atom": -0.656, "structure_is_from": "the Materials Project"}], "energy_above_that_mixture_meV_per_atom": 32}, "structure": {"cell": {"a": 4.338, "c": 10.603}, "sites": [["Sr", "2g", 0, 0.5, 0.2529], ["Pd", "1a", 0, 0, 0], ["Pd", "2g", 0, 0.5, 0.6249], ["Ga", "1b", 0.5, 0.5, 0], ["Ge", "1c", 0.5, 0.5, 0.5], ["Ge", "1d", 0, 0, 0.5], ["Ge", "2g", 0, 0.5, 0.8626]], "relaxed_in": "r²SCAN", "before_relaxation": {"source": "a calculated one from the Alexandria database", "space_group": "P-4m2", "cell": {"a": 4.376, "c": 10.7}, "sites": [["Sr", "2g", 0, 0.5, 0.2522], ["Pd", "1a", 0, 0, 0], ["Pd", "2g", 0, 0.5, 0.6263], ["Ga", "1b", 0.5, 0.5, 0], ["Ge", "1c", 0.5, 0.5, 0.5], ["Ge", "1d", 0, 0, 0.5], ["Ge", "2g", 0, 0.5, 0.8625]]}}, "notes_on_the_results": {"notes": ["The formation energy is relative to fcc Sr (ferromagnetic in r²SCAN, unlike the real metal; the moments lower that metal by about 8 meV per Sr atom), fcc Pd (ferromagnetic in r²SCAN, unlike the real metal; the moments lower that metal by about 10 meV per Pd atom), α-Ga and diamond Ge.", "No lower state came from starting with parallel spins."]}, "run_times": {"relaxation_and_ground_state": ["The learned potential PET-MAD, first guess at the structure, which DFT may not use (10 atoms): 14 s on 4 vCPUs (AMD EPYC).", "r²SCAN single point, 5 runs (10 atoms): from 12 s (192 k-points, light settings) to 25 s (432 k-points) on 4 vCPUs (AMD EPYC), summing to 95 s.", "r²SCAN relaxation (10 atoms, 196 k-points, 4 steps): 8 s on 16 vCPUs (AMD EPYC).", "r²SCAN single point with band energies (10 atoms, 256 k-points, bands at 115 k-points): 17 s on 16 vCPUs (AMD EPYC).", "Together these used 14 vCPU-minutes."]}}